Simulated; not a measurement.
{"material": "A monolayer of Si₂SSe (Si and S above, Si and Se below), of SnS's type", "series": ["Monolayers of SnS's type, with X and S above, X and Se below: the element X changes", "Monolayers of SnS's type, with Si and X above, Si and Se below: the element X changes", "Monolayers of SnS's type, with Si and S above, Si and X below: the element X changes", "Monolayers of SnS's type, with Si and S above, X and Se below: the element X changes"], "method": "Plane-wave PAW DFT in VASP, with static nuclei and a dipole correction, for a free-standing layer. It's relaxed in r²SCAN+rVV10 at 500 eV and 10×10 k-points, and everything is relaxed again in each of r²SCAN, PBEsol and LDA. In PBEsol and LDA, in which some of its forms have small gaps, the energies of its path and forms are instead from single points on those structures, with 20×20 k-points. The polar form's lattice is relaxed. HSE06 gives single points on the r²SCAN+rVV10 structures, at 350 eV and 8×8 k-points. Levels are generalised Kohn–Sham ones, on the mesh and the lines of symmetry, or for HSE06 on its mesh and at the main method's edges and valleys. Spin–orbit coupling is left out unless it's named, and starts with spin were tried in r²SCAN+rVV10. The layer's type of structure is assumed, and it may never have been made in that form. The polar form is tested by shaking it and relaxing it again without symmetry, in one cell. A reversal is the same in every cell, on the polar form's lattice. Its path is a climbing-image elastic band without symmetry, by way of the lowest of several forms that lie midway between the polarities. Any other of those that lies under that band's top gets a band too, and the lowest top, to within 1%, is the barrier. It's tested for a lower way beside it, by its curvatures or, if it's a midway form, by a shake. HSE06's barrier is only the highest of its energies at the summits and wells of r²SCAN+rVV10's path, and not its own saddle's. Real layers switch by nuclei and moving walls, so the barrier gives no coercive field or Curie temperature. The FFT grids are set by hand, so that compared runs share them, and VASP warns wherever one is under its accurate size.", "definitions": "The layer has two puckered planes, in a rectangular cell of 4 atoms. Its polar shift is the metals' along x (armchair), against the chalcogens that they face across the layer. The polarisation is the dipole per area, from Berry phases on the straight way from no shift, and the effective charge is a metal's share of that dipole over the shift. The potential's step is the electrostatic potential in the vacuum above less that below, and so is positive where the dipole points up. An electron's vacuum level is that much higher below than above. The barrier is the top of the path over the polar form, with that form's lattice held. A free lattice could instead turn its polar axis by way of the form with the shift along the diagonal, which lies far lower.", "known_errors": ["Against measurements, r²SCAN+rVV10's mean absolute error, as a share of their mean, is 0.4% for lattice constants (16 values; 8% in changes between like cases, with 15 of 16 the right way; mark met); 21% for polar displacements in the types of NbOI₂ and CuInP₂S₆ (8 values, mostly too low; 33% in changes between like cases, with 5 of 5 the right way; mark missed); 5% for the metals' pairing in NbOI₂'s type (3 values, mostly too high; 16% in changes between like cases, with 3 of 3 the right way; mark met); and it's right on whether one cell is polar, antipolar or centred for 17 of 17 compounds (mark met). The marks are our own, and were set beforehand. Nearly all those measurements are of bulk crystals, and some at room temperature. They don't include the lattices of SnS, SnSe, GeS or GeSe, on which the methods differ far more.", "Polarisations and barriers weren't checked against measurements. In an early sample of these monolayers, r²SCAN+rVV10's barriers differ from the RPA's by 4.6% (4 cases, mostly above, and 8% at worst). A barrier depends steeply on the lattice. Repeats with other shakes and four times the search found no lower form, and moved the relaxed barriers by up to 0.2 meV a cell in SnS, GeSe and In₂Se₃, and 2.5 meV (0.9%) in CuInP₂S₆.", "In an early sample, Quantum ESPRESSO differs from VASP by 0.1% (2 cases, mostly below, and 0.8% at worst) in the polarisation, and 3.0% (2 cases, and 47% at worst) in the barrier. Each such percentage is the sum of the differences' sizes over the sum of the values'. A later case can differ by more than the sample's worst.", "Band edges and gaps weren't checked against measurements. These methods' gaps, HSE06's included, are usually under a free layer's quasiparticle gap."], "doubts": ["Some of these results are doubtful; see the notes after them."], "verdict": {"r²SCAN+rVV10": "The polar form is a local minimum.", "r²SCAN": "The polar form is a local minimum.", "PBEsol": "The polar form is a local minimum.", "LDA": "The polar form is a local minimum.", "methods_agree_on_whether_it_has_a_stable_polar_form": "yes", "lower_forms": "Another form, listed below or met on the path of reversal, lies under it by at least 465 meV a cell in r²SCAN+rVV10, 381 meV a cell in r²SCAN, 925 meV a cell in PBEsol and 868 meV a cell in LDA."}, "form_relaxed_from_a_polar_start": {"r²SCAN+rVV10": {"lattice_A": [4.786, 3.438], "thickness_A": 2.52, "polar_shift_A": 0.799}, "r²SCAN": {"lattice_A": [4.86, 3.442], "thickness_A": 2.53, "polar_shift_A": 0.841}, "PBEsol": {"lattice_A": [4.323, 3.528], "thickness_A": 2.38, "polar_shift_A": 0.522}, "LDA": {"lattice_A": [4.055, 3.619], "thickness_A": 2.39, "polar_shift_A": 0.393}, "r²SCAN+rVV10_bonds_A": ["Si: 1 S at 2.32, 2 Se at 2.41, 2 Se at 3.56", "Si: 2 S at 2.31, 1 Se at 2.48"], "polarisation_pC_per_m": {"r²SCAN+rVV10": 621.0, "r²SCAN": 622.0, "HSE06": 620.0}, "effective_charge_e": {"r²SCAN+rVV10": 4.0, "r²SCAN": 3.9, "HSE06": 4.0}, "potential's_step_V": {"r²SCAN+rVV10": -0.038, "r²SCAN": -0.032, "PBEsol": -0.068, "LDA": -0.068, "HSE06": -0.022}, "gap_eV": {"r²SCAN+rVV10": 1.523, "r²SCAN": 1.534, "PBEsol": 0.519, "PBEsol with spin–orbit coupling": 0.499, "LDA": 0.362, "HSE06": 1.976}, "valence_and_conduction_edges_against_the_vacuum_above_eV": {"r²SCAN+rVV10": [-5.435, -3.912], "r²SCAN": [-5.436, -3.901], "PBEsol": [-4.526, -4.007], "PBEsol with spin–orbit coupling": [-4.509, -4.01], "LDA": [-4.29, -3.928], "HSE06": [-5.681, -3.705]}, "their_places": {"r²SCAN+rVV10": ["Γ", "Y"], "PBEsol with spin–orbit coupling": ["0.74 of the way from Γ to X", "0.80 of the way from Γ to Y"], "HSE06": ["Γ", "Y"]}}, "other_forms'_energies_on_that_lattice_meV_per_cell": {"with no polar shift": {"r²SCAN+rVV10": 1302.41, "r²SCAN": 1421.6, "PBEsol": 410.53, "LDA": 195.23, "HSE06": 1331.33}, "with the shift turned along y": {"r²SCAN+rVV10": 1115.93, "r²SCAN": 1176.22, "PBEsol": 394.82, "LDA": 182.85}, "with the cell's two metals shifted opposite ways": {"r²SCAN+rVV10": 334.83, "r²SCAN": 326.57, "PBEsol": 243.55, "LDA": "relaxes to the polar form"}, "relaxed from a start with the two planes slid opposite ways, and the metals close together between the chalcogens": {"r²SCAN+rVV10": -465.33, "r²SCAN": -381.38, "PBEsol": -925.49, "LDA": -868.0}}, "other_forms'_energies_on_their_own_lattices_meV_per_cell": {"with no polar shift": {"r²SCAN+rVV10": 407.12, "r²SCAN": 450.63, "PBEsol": 77.91, "LDA": 74.19}, "with the shift along the diagonal": {"r²SCAN+rVV10": 285.02, "r²SCAN": 317.73, "PBEsol": 37.62, "LDA": 34.82}}, "reversal_with_the_lattice_held": {"barrier_meV_per_cell": {"r²SCAN": 961.85, "PBEsol": 351.44, "LDA": 182.9}, "methods_agree_that_the_top_is_above_the_polar_form": "yes", "route": {"r²SCAN": "Relaxed along its whole length. At its top the upper and lower metals' shifts are −0.26 and −0.38 Å along x, and their mean is 0.42 Å along y.", "PBEsol": "Relaxed along its whole length. At its top the upper and lower metals' shifts are −0.07 and −0.20 Å along x, and their mean is 0.18 Å along y.", "LDA": "Relaxed along its whole length. At its top the shift is turned along y."}}, "other_forms_in_larger_cells": {"search": "The learned potential PET-MAD relaxed 96 shaken starts in cells of 1×1, 2×1, 1×2, 3×1 and 2×2, on the polar form's lattice. r²SCAN+rVV10 then roughly relaxed its lowest other forms, which can lead back to one that is listed above.", "r²SCAN+rVV10": [{"cell": "2×2", "energy_over_the_polar_form_meV_per_cell": -359.0, "space_group_within_0.1_A": "P1", "size_of_its_step_V": 0.09, "thickness_A": 4.36}, {"cell": "3×1", "energy_over_the_polar_form_meV_per_cell": -277.0, "space_group_within_0.1_A": "P1", "size_of_its_step_V": 0.26, "thickness_A": 3.9}]}, "r²SCAN+rVV10_structure_relaxed_from_a_polar_start": {"cell_A": [[4.7865, 0.0, 0.0], [0.0, 3.4384, 0.0], [0.0, 0.0, 17.0]], "fractional_positions": {"Si": "0.1447 0.0000 0.5742; 0.6131 0.5000 0.4258", "S": "0.4604 0.5000 0.5551", "Se": "0.9635 0.0000 0.4377"}}, "notes_on_the_results": {"doubts": ["In r²SCAN+rVV10, r²SCAN, PBEsol and LDA the Berry phase can't be followed from no shift, as when the gap closes on the way. A polarisation is then given only if its last points are smooth, on the smallest branch that points the way in which it grows.", "In r²SCAN+rVV10 the path's top didn't settle, so no barrier is given.", "In r²SCAN+rVV10, r²SCAN, PBEsol and LDA the gap closes with no polar shift or at the top, so those energies depend more on the k-mesh.", "In r²SCAN+rVV10, r²SCAN, PBEsol and LDA the form with slid planes has little or no gap, so its energy depends more on the k-mesh."]}, "run_times": ["r²SCAN+rVV10 relaxation in VASP, 2 runs (4 atoms): 538 to 794 s each on 8 vCPUs (Intel Xeon).", "r²SCAN+rVV10 relaxation in VASP, 15 runs (4 to 12 atoms): 76 to 1,857 s each on 16 vCPUs (AMD EPYC, Intel Xeon).", "r²SCAN+rVV10 single point and bands in VASP (4 atoms): 108 s on 32 vCPUs (AMD EPYC).", "r²SCAN+rVV10 elastic band in VASP, 12 runs (4 atoms): 1,343 to 2,174 s each on 32 vCPUs (AMD EPYC).", "r²SCAN+rVV10 Berry phases in VASP (4 atoms): 354 s on 32 vCPUs (AMD EPYC).", "r²SCAN relaxation in VASP, 10 runs (4 atoms): 82 to 1,404 s each on 16 vCPUs (AMD EPYC, Intel Xeon).", "r²SCAN single point and bands in VASP (4 atoms): 119 s on 32 vCPUs (AMD EPYC).", "r²SCAN relaxation in VASP (4 atoms): 330 s on 8 vCPUs (Intel Xeon).", "r²SCAN elastic band in VASP, 4 runs (4 atoms): 343 to 1,894 s each on 32 vCPUs (AMD EPYC, Intel Xeon).", "r²SCAN Berry phases in VASP (4 atoms): 237 s on 32 vCPUs (Intel Xeon).", "PBEsol relaxation in VASP, 9 runs (4 atoms): 48 to 337 s each on 8 vCPUs (AMD EPYC, Intel Xeon).", "PBEsol single point and bands in VASP (4 atoms): 64 s on 16 vCPUs (AMD EPYC).", "PBEsol single point and bands with spin–orbit coupling in VASP (4 atoms): 682 s on 32 vCPUs (AMD EPYC).", "PBEsol relaxation in VASP, 2 runs (4 atoms): 172 to 241 s each on 16 vCPUs (AMD EPYC).", "PBEsol elastic band in VASP (4 atoms): 635 s on 32 vCPUs (AMD EPYC).", "PBEsol Berry phases in VASP (4 atoms): 150 s on 16 vCPUs (AMD EPYC).", "PBEsol single points in VASP, 9 runs (4 atoms): 37 to 100 s each on 16 vCPUs (AMD EPYC, Intel Xeon).", "PBEsol single points in VASP, 9 runs (4 atoms): 38 to 120 s each on 32 vCPUs (AMD EPYC, Intel Xeon).", "LDA relaxation in VASP, 9 runs (4 atoms): 50 to 528 s each on 8 vCPUs (AMD EPYC, Intel Xeon).", "LDA single point and bands in VASP (4 atoms): 57 s on 16 vCPUs (AMD EPYC).", "LDA relaxation in VASP, 2 runs (4 atoms): 124 to 431 s each on 16 vCPUs (AMD EPYC).", "LDA elastic band in VASP (4 atoms): 584 s on 32 vCPUs (AMD EPYC).", "LDA Berry phases in VASP (4 atoms): 138 s on 16 vCPUs (AMD EPYC).", "LDA single points in VASP, 9 runs (4 atoms): 37 to 281 s each on 16 vCPUs (AMD EPYC, Intel Xeon).", "LDA single points in VASP, 9 runs (4 atoms): 31 to 51 s each on 32 vCPUs (AMD EPYC, Intel Xeon).", "HSE06 single point in VASP, 9 runs (4 atoms): 379 to 832 s each on 32 vCPUs (AMD EPYC, Intel Xeon).", "r²SCAN+rVV10 single points with spin in VASP, 2 runs (4 atoms): 357 to 643 s each on 16 vCPUs (AMD EPYC).", "HSE06 Berry phases in VASP (4 atoms): 498 s on 16 vCPUs (AMD EPYC).", "a search for other forms with the learned potential PET-MAD (16 atoms): 139 s on 16 vCPUs (AMD EPYC).", "r²SCAN+rVV10 relaxation in VASP (16 atoms): 511 s on 32 vCPUs (AMD EPYC).", "r²SCAN+rVV10 single points in VASP, 2 runs (12 to 16 atoms): 120 to 130 s each on 16 vCPUs (AMD EPYC)."]}